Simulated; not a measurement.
{"formula": "BaYGaS4", "space_group": "P2_1/m", "property": "band gap", "method": {"name": "HSE06, without phonons or spin–orbit coupling, but for the values that name the coupling", "program": "dft", "known_error": "In our tests on 150 semiconductors to which it gave 1 to 4 eV, HSE06 missed the measured gap by 0.3 eV on average, and was up to about 1 eV too narrow in ionic ones."}, "notes": ["Coordinates of k are in the reciprocal axes of the conventional cell."], "values": {"band_gap_eV": 2.65, "gap_type": "indirect", "valence_top_at": "Γ", "conduction_bottom_at": "zone-boundary point k = (0.5, 0, 0)", "least_direct_gap_eV": 2.87, "least_direct_gap_at": "zone-boundary point k = (0.5, 0, 0)", "band_gap_with_spin_orbit_eV": 2.65}, "structure": {"cell": {"a": 6.471, "b": 6.64, "c": 8.386, "beta": 107.94}, "sites": [["Ba", "2e", 0.2484, 0.25, 0.4388], ["Y", "2e", 0.2754, 0.25, 0.946], ["Ga", "2e", 0.7292, 0.25, 0.8237], ["S", "2e", 0.924, 0.25, 0.644], ["S", "2e", 0.9484, 0.25, 0.0868], ["S", "4f", 0.4895, 0.508, 0.7811]], "relaxed_in": "r²SCAN+rVV10", "starting_structure": "a calculated one from the Alexandria database"}, "ground_state": {"method": "r²SCAN+rVV10", "program": "dft", "energy_above_hull_meV_per_atom": 58, "band_gap_eV": 2.1, "magnetic_order": "none"}, "notes_on_the_results": {"notes": ["Spin–orbit coupling doesn't change the gap in r²SCAN on this structure, and so is taken not to change HSE06's."]}, "run_times": {"this_property": ["HSE06 single point with band energies (14 atoms, 30 k-points, bands at 3 k-points): 24 s on 16 vCPUs (AMD EPYC).", "r²SCAN single point (14 atoms, 30 k-points): 9 s on 4 vCPUs (AMD EPYC).", "r²SCAN single point (14 atoms, 120 k-points): 9 s on 16 vCPUs (AMD EPYC).", "r²SCAN single point with band energies (14 atoms, 30 k-points, bands at 76 k-points): 10 s on 16 vCPUs (AMD EPYC).", "r²SCAN single point with band energies (14 atoms, 30 k-points, bands at 21 k-points): 13 s on 4 vCPUs (AMD EPYC).", "r²SCAN+SOC single point with band energies (14 atoms, 30 k-points, with a search for the band edges over many further k-points): 14 s on 16 vCPUs (AMD EPYC).", "Together these used 17 vCPU-minutes.", "Of these, the runs added for a study of the band edges with spin–orbit coupling (methods run: r²SCAN, r²SCAN+SOC) used 10 vCPU-minutes.", "A calculation may also rest on runs that weren't added for it."]}}